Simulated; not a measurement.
{"formula": "HgIn4P4S", "space_group": "R3m", "property": "band gap under pressure", "method": {"name": "r²SCAN+rVV10, from cells of slightly less and more volume with the shape and atoms relaxed, at 0 K", "program": "dft", "known_error": "In our tests of r²SCAN on nine mostly stiff crystals without moments, the gap's dE/d ln V was on average 1.0 eV from the measured one and its dE/dP 7 meV per GPa, though a soft crystal's error per GPa can be many times that."}, "notes": ["The slopes leave out spin–orbit coupling, which can change them.", "The remaining notes are on the crystal's structure and ground state.", "Without spin–orbit coupling, a narrow gap in r²SCAN+rVV10 of a compound of Sb, Te, Hg or Tl can be too wide as well as too narrow."], "values": {"gap_slope_with_pressure_meV_per_GPa": 54.7, "gap_slope_with_log_volume_eV": -3.76, "least_direct_gap_slope_with_log_volume_eV": -3.76, "hydrostatic_bulk_modulus_GPa": 68.7}, "structure": {"cell": {"a": 4.158, "c": 51.099}, "sites": [["Hg", "3a", 0, 0, 0], ["In", "3a", 0, 0, 0.1974], ["In", "3a", 0, 0, 0.3976], ["In", "3a", 0, 0, 0.5969], ["In", "3a", 0, 0, 0.7975], ["P", "3a", 0, 0, 0.0481], ["P", "3a", 0, 0, 0.2474], ["P", "3a", 0, 0, 0.4477], ["P", "3a", 0, 0, 0.8475], ["S", "3a", 0, 0, 0.6455]], "relaxed_in": "r²SCAN+rVV10", "starting_structure": "a calculated one, made by putting other elements into a structure from the Materials Project or the Crystallography Open Database and relaxing it with the learned potential PET-OMat"}, "ground_state": {"method": "r²SCAN+rVV10", "program": "dft", "energy_above_hull_meV_per_atom": 26, "band_gap_eV": 0.77, "band_gap_with_spin_orbit_eV": 0.73, "magnetic_order": "none"}, "notes_on_the_results": {"notes": ["With 2% less and more volume (steps of 0.02 in ln V), and the shape and atoms relaxed, the pressure changes by +1.44 and −1.31 GPa, which is a bulk modulus of 68.7 GPa. Each 1% of volume changes a by 0.35% and c by 0.31%.", "The r²SCAN+rVV10 gap changes by +73 meV when squeezed and by −77 meV when stretched, so dE/d ln V is −3.76 eV and dE/dP is 54.7 meV per GPa.", "The gap stays direct, so the least direct gap has nearly the same slope."]}, "run_times": {"this_property": ["r²SCAN+rVV10 relaxation in a fixed cell, 5 runs (10 atoms, 196 k-points): from 6 s (1 step) to 15 s (5 steps) on 16 vCPUs (AMD EPYC), summing to 54 s.", "r²SCAN+rVV10 single point with band energies, 3 runs (10 atoms, 121 k-points, bands at 19 k-points): 15 to 17 s each on 4 vCPUs (AMD EPYC), summing to 48 s.", "Together these used 18 vCPU-minutes."]}}